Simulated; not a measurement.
{"formula": "Ag8SnSe6", "space_group": "Pmn2_1", "property": "relaxed structure and ground state", "method": {"name": "vdW-DF2", "program": "VASP 6.6.1", "in_general": "The crystal is relaxed with density functional theory in VASP, a plane-wave PAW code, using vdW-DF2, a nonlocal van der Waals functional, with spin. DFT starts from a learned potential's guess (PET-MAD or PET-OMat) where that lies near the starting structure, and from the starting structure too where the guess goes far. A few collinear magnetic orders are tried wherever a moment survives, and the relaxation keeps the starting symmetry unless such an order lowers it. All this is at 0 K, for perfectly ordered crystals, without zero-point energy, spin–orbit coupling or a Hubbard U. VASP gives the energies, forces and stresses, and our own optimiser moves the atoms and the cell, with the stress corrected for the finite cutoff."}, "structure": {"cell": {"a": 8.339, "b": 8.237, "c": 11.857}, "sites": [["Ag", "2a", 0, 0.1248, 0], ["Ag", "2a", 0, 0.1846, 0.427], ["Ag", "4b", 0.232, 0.6534, 0.0938], ["Ag", "4b", 0.2148, 0.6155, 0.8357], ["Ag", "4b", 0.1954, 0.0134, 0.2279], ["Sn", "2a", 0, 0.7464, 0.4875], ["Se", "2a", 0, 0.2925, 0.2142], ["Se", "2a", 0, 0.5136, 0.6417], ["Se", "2a", 0, 0.7864, 0.9753], ["Se", "2a", 0, 1.0084, 0.6149], ["Se", "4b", 0.2425, 0.26, 0.8613]], "relaxed_in": "vdW-DF2", "starting_structure": "a measured one from the Crystallography Open Database", "before_relaxation": {"space_group": "Pmn2_1", "cell": {"a": 7.917, "b": 7.822, "c": 11.045}, "sites": [["Ag", "2a", 0, 0.1106, 0], ["Ag", "2a", 0, 0.2229, 0.4368], ["Ag", "4b", 0.1839, 0.6562, 0.1106], ["Ag", "4b", 0.2044, 0.6023, 0.8099], ["Ag", "4b", 0.2058, 0.0287, 0.2284], ["Sn", "2a", 0, 0.7501, 0.4726], ["Se", "2a", 0, 0.303, 0.1999], ["Se", "2a", 0, 0.497, 0.6628], ["Se", "2a", 0, 0.784, 0.9569], ["Se", "2a", 0, 0.992, 0.6109], ["Se", "4b", 0.2387, 0.2485, 0.8506]]}}, "values": {"volume_Å3_per_atom": 27.15, "density_g_per_cm3": 5.94, "formation_energy_eV_per_atom": -0.175, "band_gap_eV": 0.0, "magnetic_order": "none"}, "measured": ["The calculation began from the structure of COD 1509989 (Gulay et al., Journal of Alloys and Compounds, 2002, doi:10.1016/S0925-8388(01)01970-3)."], "notes_on_the_results": {"notes": ["Relaxed Ag₈SnSe₆: space group Pmn2_1, 30 atoms in the primitive cell, 27.15 Å³ per atom, 5.94 g/cm³", "Neighbours: Ag1 has 4 Se (1 at 2.80, 2 at 2.83 and 1 at 2.89 Å) and 2 Ag at 3.29 Å [AgSe₄, with angles of 91, 109 and 125°]. Ag2 has 2 Se at 2.66 and 2.68 Å (166° apart) and 6 Ag (2 at 3.09, 2 at 3.20 and 2 at 3.27 Å). Ag3 has 3 Se (1 at 2.63, 1 at 2.68 and 1 at 3.26 Å, the nearest two 160° apart) and 3 Ag (1 at 3.08, 1 at 3.27 and 1 at 3.38 Å) [1 more Se at 3.58 Å]. Ag4 has 4 Se at 2.82 to 3.03 Å and 5 Ag at 3.08 to 3.65 Å. Ag5 has 3 Se (1 at 2.80, 1 at 2.82 and 1 at 2.88 Å) and 5 Ag at 3.20 to 3.40 Å. Sn has 4 Se (2 at 2.62, 1 at 2.63 and 1 at 2.65 Å) [SnSe₄ tetrahedron, angles 101 to 112°]. Se1 has 6 Ag at 2.68 to 2.89 Å. Se2 has 1 Sn at 2.65 Å and 4 Ag (2 at 2.68 and 2 at 3.03 Å). Se3 has 5 Ag (2 at 2.63, 1 at 2.80 and 2 at 2.82 Å). Se4 has 1 Sn at 2.63 Å and 3 Ag (1 at 2.66 and 2 at 2.88 Å). Se5 has 1 Sn at 2.62 Å and 4 Ag at 2.80 to 3.26 Å. The shortest Ag–Sn distance is 3.68 Å.", "DFT ends in this structure both from the starting structure and from a learned potential's guess.", "Formation energy: −0.175 eV per atom, from fcc Ag (space group Fm-3m), grey Sn (space group Fd-3m) and trigonal Se (space group P3_121).", "Magnetism: no moments. No lower state came from starting with parallel spins.", "Band gap (vdW-DF2): none, or under 0.05 eV, as the valence and conduction bands touch or nearly do. They are at most 0.01 eV apart, and the search goes no further. The density of states at the Fermi level, averaged over about 0.1 eV, is under 0.02 per eV per atom."]}, "run_times": {"this_calculation": ["The learned potential PET-MAD, first guess at the structure, which DFT may not use (30 atoms): 13 s on 4 vCPUs (AMD EPYC).", "VASP, vdW-DF2 single point, 5 runs (30 atoms): from 4.8 min (8 k-points, spin-polarised, light settings) to 12 min (36 k-points, spin-polarised, light settings) on 32 vCPUs, summing to 42 min.", "The learned potential PET-OMat, finite-difference Hessian to precondition DFT's relaxation, 3 runs (30 atoms): 10 to 14 s each on 4 vCPUs, summing to 35 s.", "VASP, vdW-DF2 relaxation, 3 runs (30 atoms): from 56 min (36 k-points, 9 steps) to 93 min (18 k-points, 18 steps) on 32 vCPUs, summing to 3.7 h.", "VASP, vdW-DF2 single point with band energies (30 atoms, 72 k-points, bands at 94 k-points): 46 min on 32 vCPUs (AMD EPYC).", "Together these used 164 vCPU-hours."]}}